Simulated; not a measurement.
{"formula": "GdInI", "space_group": "P-3m1", "property": "effective masses", "method": {"name": "r²SCAN+rVV10 without spin–orbit coupling or phonons, as the bare bands' conductivity masses, averaged over each edge's carriers at 300 K", "program": "The DFT code and BoltzTraP2 26.3.1", "known_error": "We have no test on magnets, whose masses depend strongly on the functional."}, "notes": ["A carrier's mass is the harmonic mean over directions.", "The distance to the next band is the least at one k-point, among the states within 0.1 eV of the edge.", "The masses are averaged over magnetic domains.", "Spin–orbit coupling on its heavy atoms can change the masses markedly.", "The moments are held in their order, which a real crystal may have lost at 300 K. Another order, even of nearly the same energy, can halve or double a heavy mass.", "Values are capped at 50 mₑ. A heavier mass is only rough, and the interpolation's noise can make it far too light.", "The remaining notes are on the crystal's structure and ground state.", "r²SCAN+rVV10 can choose the wrong magnetic order, or give one to a crystal that really has none."], "caution": "The crystal's structure or ground state is in some doubt; see the notes after the results.", "values": {"electron_mass_mₑ": 0.75, "electron_masses_by_direction_mₑ": {"in the ab plane": 0.5, "along c": "over 50"}, "electron_density_of_states_mass_mₑ": 1.5, "effective_density_of_conduction_states_at_300_K_per_cm3": 4.5e+19, "distance_to_the_next_conduction_band_of_its_spin_eV": 0.11, "hole_mass_mₑ": 0.87, "hole_masses_by_direction_mₑ": {"in the ab plane": 0.76, "along c": 1.2}, "hole_density_of_states_mass_mₑ": 1.1, "effective_density_of_valence_states_at_300_K_per_cm3": 3e+19, "distance_to_the_next_valence_band_of_its_spin_eV": 0.19}, "structure": {"cell": {"a": 4.495, "c": 11.423}, "sites": [["Gd", "2c", 0, 0, 0.1898], ["In", "2d", "1/3", "2/3", 0.0421], ["I", "2d", "1/3", "2/3", 0.6453]], "relaxed_in": "r²SCAN+rVV10", "starting_structure": "a calculated one, made by putting other elements into a structure from the Materials Project or the Crystallography Open Database and relaxing it with the learned potential PET-OMat"}, "ground_state": {"method": "r²SCAN+rVV10", "program": "dft", "energy_above_hull_meV_per_atom": 33, "magnetic_order": "antiferromagnetic"}, "notes_on_the_results": {"notes": ["Electrons: 0.50 mₑ in the ab plane and 140 along c, with a harmonic mean of 0.75. Their density-of-states mass, with all bands and valleys, is 1.48 mₑ. At the edge's own wavevector, the next band of its spin lies 0.14 eV higher. Among the states within 0.1 eV of the edge, that vertical distance falls to about 0.11 eV.", "The magnetic cell is twice as large as the crystal's primitive cell. That folds the bands, so the next band can be the same one, brought from another wavevector.", "The remaining notes are on the crystal's structure and ground state.", "A non-collinear magnetic order, of which none was calculated, is likely to be lower.", "In r²SCAN+rVV10, a gap as narrow as this crystal's is often half the real one, or less."]}, "run_times": {"this_property": ["r²SCAN+rVV10 single point with band energies, 7 runs (12 atoms, 288 k-points, spin-polarised): from 16 s (bands at 2 k-points) to 78 s (bands at 246 k-points) on 16 vCPUs, summing to 5.6 min.", "BoltzTraP2, band interpolation and Boltzmann transport (12 atoms, 10 bands, 672 irreducible k-points): 26 s on 4 vCPUs (AMD EPYC).", "Together these used 91 vCPU-minutes."]}}